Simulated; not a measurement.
{"fragment": "N2", "formula": "N2", "face": "PtSi(011)", "about": "Part of a network of reactions for the thermal atomic layer deposition of PtSi on itself. The slab was cut from the crystal at rev-vdW-DF2's lattice (a = 5.657, b = 3.626, c = 5.967 Å), and is 8.2 Å thick, with its lowest 50% of atoms held and Si outermost. In rev-vdW-DF2 it had the lowest surface energy of 37 endings of 9 low-index faces that aren't polar, each in its smallest cell, at chemical potentials midway between those of the film's equilibria with its two neighbouring solids. In rev-vdW-DF2's tests of this slab with Cl, CO and an adatom, a finer k-mesh than the energies' moved an energy of adsorption by up to 0.02 eV (1.4%), and more held layers by 0.11 eV (9.7%), where the percentages are of those energies' mean size.", "method": "Plane-wave PAW DFT. rev-vdW-DF2 made the structures and vibrations, from starts that learned potentials proposed, and r²SCAN+rVV10, optB88-vdW and RPBE are single points on those structures. optB88-vdW is close kin to rev-vdW-DF2, so their agreement shows little, and RPBE has no dispersion, so it binds large fragments too weakly. A star marks what is adsorbed. Each fragment is alone in its cell on a clean face, where a film that grows is crowded and rough. Energies are electronic, with no zero-point energy unless they say so. The slab is Pt48Si48, with its lowest 48 atoms held, in a cell of 1.58 nm² by 25 Å, with a dipole correction. Its k-mesh is 2×2 shifted for structures and 2×2 shifted for energies, which are extrapolated from a Gaussian smearing of 0.2 eV. Each energy had a search for lower electronic states. rev-vdW-DF2's also tested for a magnet, and the other methods have spin only where it found one. Free molecules and solids were relaxed in rev-vdW-DF2 too, in cells and meshes of their own, and each method has one cutoff for them and the slab. Atoms count as bonded within 1.22 times the sum of their covalent radii plus 0.1 Å, and hollows of different stacking aren't told apart. Wavenumbers are with the slab held still, so by the reduced mass the stretch of a bond to one of its atoms is too low, by up to about half where that atom is much the lighter.", "search": "The learned potential PET-MAD relaxed 40 starts, which were made by docking it at random sites. It then tried 16 changes to the lowest. Another learned potential relaxed 48 more starts. DFT relaxed 5 of the proposed structures.", "known_errors": ["Against 9 binding energies of H, O and small molecules on Ru, Rh and Ir, derived from measurements, the mean absolute error was 0.33 eV (29% of the mean size) in rev-vdW-DF2, 0.49 (43%) in r²SCAN+rVV10, 0.33 (29%) in optB88-vdW and 0.29 (25%) in RPBE. In rev-vdW-DF2, all of them were too strong. RPBE's error is mostly that of NH₃ and two alkanes, which it binds too weakly or not at all. In rev-vdW-DF2, 7 differences between them of over 0.2 eV (0.61 on average) were 25% off, and 100% had the right sign. So rev-vdW-DF2 missed our pass mark (0.2 eV and 25%, with differences under 50% off and 85% right in sign). Trends between faces are barely tested. No measured case had a halogen, a precursor or a large ligand, or was on Mo or a compound.", "A random 75 early fragments were searched again, about three times as hard and from another seed. In rev-vdW-DF2 that found a state over 0.1 eV lower (3% of a mean formation energy) in 6 of them, by at most 0.8 eV. The larger ones among them had had about 50 to 65 starts on PET-MAD, where later ones have 112."], "adsorption_energy_eV": {"reaction": "N2(g) → N2*", "rev-vdW-DF2": -0.11, "r²SCAN+rVV10": -0.12, "optB88-vdW": -0.15, "RPBE": 0.04, "range": "0.19 eV, 181% of their mean size (0.04 eV without RPBE)", "signs": "differ, but only by RPBE's"}, "formation_energy_eV": {"reaction": "2 NH3(g) → N2* + 3 H2(g)", "rev-vdW-DF2": 1.58, "r²SCAN+rVV10": 1.87, "optB88-vdW": 1.4, "RPBE": 1.65, "range": "0.47 eV, 29% of their mean size (0.47 eV without RPBE)", "signs": "agree"}, "desorption": {"about": "Whole, by detailed balance with an ideal gas, assuming that every collision sticks with no barrier, on 15 sites a nm². It may react sooner. The adsorbate's atoms vibrate harmonically on a rigid slab, with imaginary modes and those under 50 cm⁻¹ raised to that, which understates the entropy of what is loosely bound.", "°C": [200, 300, 400], "rev-vdW-DF2_zero_point_change_on_adsorbing_eV": 0.02, "free_energy_of_adsorption_at_10_Pa_eV": {"rev-vdW-DF2": [0.76, 0.93, 1.1], "r²SCAN+rVV10": [0.75, 0.92, 1.09], "optB88-vdW": [0.72, 0.89, 1.06]}, "log10_rate_constant_per_s": {"rev-vdW-DF2": [12.3, 12.3, 12.3], "r²SCAN+rVV10": [12.2, 12.2, 12.3], "optB88-vdW": [11.9, 12.0, 12.0], "range": [0.4, 0.3, 0.3]}, "unbound_at_this_structure_or_too_weakly_bound_for_a_rate_in": ["RPBE"]}, "in_rev-vdW-DF2": {"bonded": "no bond to the slab", "bonds_to_the_slab_Å": "none, and the nearest contact is 3.80 Å", "own_bonds_Å": {"N1–N2": 1.1}, "bader_charge_e": -0.03, "bader_charges_e": {"N1": -0.01, "N2": -0.02}, "work_function_eV": {"clean": 5.07, "with_it": 5.06}, "largest_move_of_a_slab_atom_Å": 0.01, "wavenumbers_cm-1": "11i 21 24 48 72 2342", "structure_Å": "N1 0.00 0.00 2.94; N2 0.88 -0.65 2.81"}, "run_times": ["a search for a fragment's poses with the learned potential PET-MAD (98 atoms): 211 s on 16 vCPUs (AMD EPYC).", "relaxations with a learned potential, and not DFT (98 atoms): 3 s on one shared H100.", "rev-vdW-DF2 relaxation of a slab, 6 runs (96 to 98 atoms): 43 to 711 s each on 16 vCPUs (AMD EPYC, Intel Xeon).", "rev-vdW-DF2 single point on a slab, with a search for lower electronic states, 3 runs (96 to 98 atoms): 25 to 346 s each on 16 vCPUs (AMD EPYC).", "r²SCAN+rVV10 single point on a slab, with a search for lower electronic states, 2 runs (96 to 98 atoms): 137 to 279 s each on 16 vCPUs (AMD EPYC, Intel Xeon).", "optB88-vdW single point on a slab, with a search for lower electronic states, 2 runs (96 to 98 atoms): 42 to 62 s each on 16 vCPUs (AMD EPYC, Intel Xeon).", "RPBE single point on a slab, with a search for lower electronic states, 2 runs (96 to 98 atoms): 25 to 86 s each on 16 vCPUs (AMD EPYC, Intel Xeon).", "rev-vdW-DF2 force constants of an adsorbate by finite differences in the DFT code (98 atoms): 295 s on 16 vCPUs (AMD EPYC)."]}